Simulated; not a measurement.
{"formula": "LaNbO4", "space_group": "P2/c", "property": "Seebeck coefficient against doping and temperature", "of": {"carriers": "electrons"}, "method": {"name": "Boltzmann equation at a constant relaxation time, on HSE06's bands with spin–orbit coupling, as our own script fitted them to its levels and r²SCAN's", "program": "The DFT code and BoltzTraP2 26.3.1", "known_error": "In our only tests with gaps over 1 eV in r²SCAN, on three oxides and TiCoSb, whose gaps reach 2.2 eV, it fell short of all 14 measured coefficients, typically by a third."}, "notes": ["BoltzTraP2 interpolated the bands from 225 k-points that symmetry leaves distinct, and misses further points near the edges by about 1 meV.", "Each mass is that of one parabolic band with as many electrons and the same conductivity or Seebeck coefficient.", "The values without an axis are for grains of all orientations side by side. In so low a symmetry the axes are the conductivity's principal ones, which are found anew at each doping and temperature.", "While one sign of carrier conducts, the coefficient depends on how the relaxation time changes with energy, and not on its length. The second set of values has scattering in proportion to the density of states, which in doped crystals missed measurements by more, nearly always falling short, and sometimes had the wrong sign.", "Doping only moves the Fermi level in the static crystal's bands, which is crude at 10²¹ per cm³. Phonon drag and polarons are left out, and whether the crystal can be so doped or so heated isn't calculated.", "The remaining notes are on the crystal's structure and ground state.", "In a wide-gap oxide of Ti, V, Nb, Ta, Mo or W, the gap in r²SCAN is typically 0 to 15% below the measured edge of absorption, by our tests."], "caution": "Some of these results are doubtful; see the notes after them.", "structure": {"cell": {"a": 5.299, "b": 5.711, "c": 5.496, "beta": 95.76}, "sites": [["La", "2e", 0, 0.2396, 0.25], ["Nb", "2f", 0.5, 0.69, 0.25], ["O", "4g", 0.2627, 0.0981, 0.6105], ["O", "4g", 0.275, 0.4393, 0.9834]], "relaxed_in": "r²SCAN", "starting_structure": "a calculated one from the Alexandria database"}, "values": {"net_doping_per_cm3": [1e+18, 1e+19, 1e+20, 1e+21], "seebeck_coefficient_microvolt_per_K": {"300 K": [-621, -423, -232, -77], "600 K": [-713, -514, -318, -138], "900 K": [-765, -567, -370, -180]}, "seebeck_coefficient_with_scattering_by_density_of_states_microvolt_per_K": {"300 K": [-561, -364, -177, -30], "600 K": [-650, -452, -256, -75], "900 K": [-704, -506, -308, -120]}, "seebeck_coefficient_by_axis_microvolt_per_K": {"best conducting": {"300 K": [-619, -422, -230, -79], "600 K": [-712, -514, -318, -138], "900 K": [-764, -565, -368, -178]}, "second": {"300 K": [-622, -424, -233, -78], "600 K": [-709, -511, -314, -130], "900 K": [-780, -581, -384, -200]}, "third": {"300 K": [-622, -424, -233, -71], "600 K": [-717, -519, -323, -147], "900 K": [-753, -555, -357, -164]}}, "conductivity_over_relaxation_time_1e18_per_ohm_m_s": {"300 K": [0.016, 0.16, 1.6, 13], "600 K": [0.013, 0.13, 1.2, 10], "900 K": [0.0095, 0.095, 0.93, 8.1]}, "conductivity_over_relaxation_time_by_axis_1e18_per_ohm_m_s": {"best conducting": {"300 K": [0.023, 0.23, 2.2, 19], "600 K": [0.018, 0.18, 1.8, 15], "900 K": [0.013, 0.13, 1.3, 12]}, "second": {"300 K": [0.013, 0.13, 1.3, 11], "600 K": [0.01, 0.1, 1.0, 8.4], "900 K": [0.0075, 0.075, 0.74, 6.6]}, "third": {"300 K": [0.012, 0.12, 1.2, 9.8], "600 K": [0.0096, 0.096, 0.95, 8.0], "900 K": [0.0075, 0.074, 0.73, 6.2]}}, "fermi_level_above_the_conduction_band_bottom_eV": {"300 K": [-0.12, -0.06, 0.0, 0.12], "600 K": [-0.31, -0.19, -0.06, 0.08], "900 K": [-0.52, -0.34, -0.16, 0.04]}, "conductivity_mass_in_electron_masses": {"300 K": [1.8, 1.8, 1.8, 2.1], "600 K": [2.2, 2.2, 2.3, 2.7], "900 K": [3.0, 3.0, 3.0, 3.5]}, "seebeck_mass_in_electron_masses": {"300 K": [2.7, 2.7, 2.7, 2.7], "600 K": [2.7, 2.7, 2.7, 2.7], "900 K": [2.7, 2.7, 2.7, 2.7]}, "highest_power_factor_over_relaxation_time_1e10_W_per_m_K2_s": {"300 K": 10, "600 K": 21, "900 K": 26}, "doping_at_that_power_factor_per_cm3": {"300 K": 3e+20, "600 K": 7e+20, "900 K": 1e+21}, "seebeck_coefficient_at_that_power_factor_microvolt_per_K": {"300 K": -146, "600 K": -168, "900 K": -180}, "gap_of_these_bands_eV": 4.94}, "ground_state": {"method": "r²SCAN", "program": "dft", "energy_above_hull_meV_per_atom": 7, "magnetic_order": "none"}, "notes_on_the_results": {"notes": ["The bands are r²SCAN's, corrected by a fit to HSE06's own levels at 50 k-points. Near the edges the fit misses a point that is left out of it by about 4 meV, on average.", "The bands have a gap of 4.94 eV, against a gap of 3.88 eV in r²SCAN with spin–orbit coupling. HSE06 places f bands only roughly, so these results would be unreliable if the narrow f bands of La lay near a band edge, which this calculation doesn't tell.", "Within 0.3 eV of their bottom, the conduction bands have minima at a point near k = (0.36, 0.5, 0.35) (2 valleys). Here k is in the reciprocal axes of the conventional cell. Valleys with a barrier of under 15 meV between them count as one.", "The highest power factor is sought among the dopings of 10¹⁷ to 10²¹ per cm³ that give the coefficient the carriers' own sign, and leave the Fermi level within 0.5 eV of the gap. At 900 K it is still rising at one of those limits.", "The remaining notes are on the crystal's structure and ground state.", "The crystal lies 7 meV per atom above another structure of this formula, a measured one (COD 1525401) in space group C2/c."]}, "run_times": {"this_property": ["r²SCAN+SOC single point with band energies, 6 runs (12 atoms, 60 k-points): from 8 s (bands at 4 k-points) to 21 s (bands at 84 k-points) on 16 vCPUs (AMD EPYC), summing to 90 s.", "Gaussian-process model of a hybrid's correction to the bands, 3 runs: 1 to 2 s each on 4 vCPUs (AMD EPYC), summing to 5 s.", "HSE06+SOC single point with band energies, 2 runs (12 atoms, 24 k-points, light settings): 58 s (bands at 17 k-points) and 85 s (bands at 22 k-points) on 16 vCPUs (AMD EPYC).", "BoltzTraP2, band interpolation and Boltzmann transport (12 atoms, 13 bands, 225 irreducible k-points): 8 s on 4 vCPUs (AMD EPYC).", "BoltzTraP2, band interpolation and search for valleys (12 atoms, 13 bands, 225 irreducible k-points): 4 s on 4 vCPUs (AMD EPYC).", "Together these used 63 vCPU-minutes."]}}